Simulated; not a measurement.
{"formula": "Rb2NpSbTe4", "space_group": "P2/m", "property": "electric field gradients and quadrupole couplings", "method": {"name": "r²SCAN+rVV10", "program": "dft", "known_error": "In our tests on 74 crystals, none a known magnet or with a U, 83 quadrupole couplings lay typically 10% from the measured ones, but small ones can be far off, and in four salts with nearly degenerate d orbitals Fe's Mössbauer splittings were mostly 1.6 to 3 times too large."}, "notes": ["The gradients are for atoms at rest. Vzz is the tensor's principal value of largest size. A coupling is the size of eQVzz/h, for the isotope's tabulated quadrupole moment Q (Stone, IAEA, INDC(NDS)-0833, 2021). A site's number counts its element's sites in the structure's order.", "Spin–orbit coupling is left out, which can move the gradients at and beside Np, Sb and Te. In our tests it moved some heavy elements' by next to nothing, and Bi's in Bi₂Se₃ by over half.", "The gradients are those of the magnetic state, whose order, uneven filling of the orbitals or slight distortion can give a site a gradient or an asymmetry that the structure's symmetry forbids. Where it makes a site's atoms differ, the largest is given. An NQR line leaves out the hyperfine field of that order, which would split it.", "The remaining notes are on the crystal's structure and ground state.", "A partly filled 5f shell has several states in r²SCAN, and a calculation can end in one that is up to 0.1 eV per atom above the lowest, with another gap and another ranking of the magnetic orders.", "The ground state's moments on neptunium are the spins alone, without the orbital moments that spin–orbit coupling brings. The real moments on neptunium, and their order, may be quite different, or they may vanish.", "With moments on an open 5f shell, the gap in r²SCAN+rVV10 was typically one to two thirds of HSE06's in our tests, both without spin–orbit coupling, which may narrow them.", "With spin–orbit coupling a gap in r²SCAN+rVV10 is usually too narrow, so it needn't be nearer the real one than the gap without.", "r²SCAN+rVV10 can choose the wrong magnetic order, or give one to a crystal that really has none."], "structure": {"cell": {"a": 7.909, "b": 4.545, "c": 8.836, "beta": 107.16}, "sites": [["Rb", "1a", 0, 0, 0], ["Rb", "1e", 0.5, 0.5, 0], ["Np", "1f", 0, 0.5, 0.5], ["Sb", "1g", 0.5, 0, 0.5], ["Te", "2m", 0.2404, 0, 0.7053], ["Te", "2n", 0.2712, 0.5, 0.2987]], "relaxed_in": "r²SCAN+rVV10", "starting_structure": "a calculated one from the Alexandria database"}, "values": {"sites": {"Rb1": {"Vzz_1e21_V_per_m2": -3.07, "asymmetry": 0.16, "isotope": "87Rb", "quadrupole_coupling_size_MHz": 9.9, "highest_NQR_line_MHz": 4.97}, "Rb2": {"Vzz_1e21_V_per_m2": -3.61, "asymmetry": 0.13, "isotope": "87Rb", "quadrupole_coupling_size_MHz": 11.7, "highest_NQR_line_MHz": 5.84}, "Np": {"Vzz_1e21_V_per_m2": null}, "Sb": {"Vzz_1e21_V_per_m2": 3.82, "asymmetry": 0.79, "Vzz_axis": "along a", "isotope": "121Sb", "quadrupole_coupling_size_MHz": 50.1, "highest_NQR_line_MHz": 13.7}, "Te1": {"Vzz_1e21_V_per_m2": 26.5, "asymmetry": 0.0}, "Te2": {"Vzz_1e21_V_per_m2": -27.2, "asymmetry": 0.25}}}, "ground_state": {"method": "r²SCAN+rVV10", "program": "dft", "energy_above_hull_meV_per_atom": 10, "magnetic_order": "antiferromagnetic"}, "notes_on_the_results": {"notes": ["In 10²¹ V/m², Vzz comes out as +3.29 (asymmetry 0.79) at Np. That isn't given as a value, since the f shell may be partly filled, and this calculation can't be relied on for which of its orbitals are filled.", "By Löwdin's projections, Sb's p orbital along the axis of Vzz holds 0.83 electrons, and the two across it 0.87 each on average. These counts move charge from anions to cations, so they compare only between sites with like neighbours, and to about 0.03 electron. In our tests an imbalance of under 0.2 electron followed the gradient poorly."]}, "run_times": {"this_property": ["r²SCAN+rVV10 single point with electric field gradients (16 atoms, 72 k-points, spin-polarised): 11 min on 16 vCPUs (Intel Xeon).", "r²SCAN+rVV10 single point (16 atoms, 72 k-points, spin-polarised): 9.7 min on 16 vCPUs (Intel Xeon).", "Together these used 5.4 vCPU-hours."]}}